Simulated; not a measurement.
{"formula": "Y3ZrIn4", "space_group": "P4/mmm", "property": "magnetic moments under pressure", "method": {"name": "r²SCAN, from cells of slightly less and more volume with the shape and atoms relaxed, at 0 K", "program": "dft", "known_error": "In our tests of r²SCAN on three strongly magnetic metals, the net moment's fall with pressure was within 12% of the measured one in two of them, but three times too small in YFe₂, and in 29 crystals whose d ln m/d ln V was 1 or more, another meta-GGA found no magnetic order in half, and typically differed by a factor of two in the rest."}, "notes": ["The remaining notes are on the crystal's structure and ground state.", "r²SCAN can give a metal moments that are too large, or that the real one lacks, and can choose the wrong order."], "caution": "Some of these results are doubtful; see the notes after them.", "values": {"log_moment_slope_with_log_volume": 0.74, "hydrostatic_bulk_modulus_GPa": 67.0}, "structure": {"cell": {"a": 3.8, "c": 14.063}, "sites": [["Y", "1a", 0, 0, 0], ["Y", "2g", 0, 0, 0.2612], ["Zr", "1b", 0, 0, 0.5], ["In", "2h", 0.5, 0.5, 0.1305], ["In", "2h", 0.5, 0.5, 0.3899]], "relaxed_in": "r²SCAN", "starting_structure": "a calculated one from the Alexandria database"}, "ground_state": {"method": "r²SCAN", "program": "dft", "energy_above_hull_meV_per_atom": 59, "magnetic_order": "ferromagnetic", "kind_of_order_is_decided_in_this_method": false}, "notes_on_the_results": {"notes": ["With 2% less and more volume (steps of 0.02 in ln V), and the shape and atoms relaxed, in the same magnetic order, the pressure changes by +1.39 and −1.29 GPa, which is a bulk modulus of 67.0 GPa. Each 1% of volume changes a by 0.33% and c by 0.35%.", "The integral of the spin density's size, which is 0.14 μB per atom, changes by −1.71% when squeezed and by +1.24% when stretched, so d ln m/d ln V is 0.74. The net moment changes by −0.016 and +0.011 μB per formula unit.", "In this method a strain lowers the structure's energy, so it is mechanically unstable, and these results are for it with its symmetry kept.", "The remaining notes are on the crystal's structure and ground state.", "The magnetic order is undecided, since the lowest states are too close to rank with confidence."]}, "run_times": {"this_property": ["r²SCAN relaxation in a fixed cell, 5 runs (8 atoms, 486 k-points, spin-polarised): from 14 s (1 step) to 33 s (4 steps) on 16 vCPUs (AMD EPYC), summing to 2.1 min."]}}